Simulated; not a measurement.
{"formula": "Au5Al2Bi", "space_group": "Immm", "property": "electric field gradients and quadrupole couplings", "method": {"name": "r²SCAN", "program": "dft", "known_error": "These runs use's own PAW data, which differ from the ground state's."}, "notes": ["Spin–orbit coupling is left out, which can move the gradients at and beside Au and Bi. In our tests it moved some heavy elements' by next to nothing, and Bi's in Bi₂Se₃ by over half."], "caution": "Some of these results are doubtful; see the notes after them.", "structure": {"cell": {"a": 4.05, "b": 5.792, "c": 13.434}, "sites": [["Au", "2a", 0, 0, 0], ["Au", "8l", 0, 0.2532, 0.3613], ["Al", "4i", 0, 0, 0.2058], ["Bi", "2d", 0.5, 0, 0.5]], "relaxed_in": "r²SCAN", "starting_structure": "a calculated one from the Alexandria database"}, "values": {"sites": {"Au1": {"Vzz_1e21_V_per_m2": -3.8, "asymmetry": 0.04, "isotope": "197Au", "quadrupole_coupling_size_MHz": 50.3, "highest_NQR_line_MHz": 25.2}, "Au2": {"Vzz_1e21_V_per_m2": -18.1, "asymmetry": 0.02, "isotope": "197Au", "quadrupole_coupling_size_MHz": 239, "highest_NQR_line_MHz": 120}, "Al": {"Vzz_1e21_V_per_m2": -1.26, "asymmetry": 0.59, "isotope": "27Al", "quadrupole_coupling_size_MHz": 4.46, "highest_NQR_line_MHz": 1.26}, "Bi": {"Vzz_1e21_V_per_m2": -11.8, "asymmetry": 0.74, "Vzz_axis": "along b (towards a neighbouring Au)", "isotope": "209Bi", "quadrupole_coupling_size_MHz": 120, "highest_NQR_line_MHz": 19.1}}}, "ground_state": {"method": "r²SCAN", "program": "dft", "energy_above_hull_meV_per_atom": 66, "magnetic_order": "none"}, "notes_on_the_results": {"notes": ["The gradients are for atoms at rest. Vzz is the tensor's principal value of largest size. A coupling is the size of eQVzz/h, for the isotope's tabulated quadrupole moment Q (Stone, IAEA, INDC(NDS)-0833, 2021, and for Bi arXiv:2503.19488). A site's number counts its element's sites in the structure's order.", "At Bi, a coarser mesh of k-points changes the gradient by 7%.", "By Löwdin's projections in the DFT code, Bi's p orbital along the axis of Vzz holds 1.16 electrons, and the two across it 1.12 each on average. These counts move charge from anions to cations, so they compare only between sites with like neighbours, and to about 0.03 electron. In our tests an imbalance of under 0.2 electron followed the gradient poorly.", "The gradient at Au1 and Au2 is less sure than the known error says. Those of linear gold(I) were 11 to 38% too small, and those of square-planar gold(III) up to 1.9 mm/s off, most of all where the measured one is near zero.", "At Au1, Au2 and Al, a coarser mesh of k-points may change the gradient by up to a quarter, or by 0.04 × 10²¹ V/m² where it is small.", "The remaining notes are on the crystal's structure and ground state.", "The crystal's relaxation began in space group C2/m with 8 atoms in the primitive cell, and ended within 0.03 Å of the higher symmetry of space group Immm."]}, "run_times": {"this_property": ["r²SCAN single point with electric field gradients (8 atoms, 2,560 k-points): 84 s on 16 vCPUs (Intel Xeon).", "r²SCAN single point with electric field gradients on a coarser k-mesh as a check (8 atoms, 1,248 k-points): 1.8 min on 4 vCPUs (Intel Xeon).", "r²SCAN single point (8 atoms, 576 k-points): 13 s on 16 vCPUs (AMD EPYC).", "Together these used 33 vCPU-minutes."]}}